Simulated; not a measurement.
{"formula": "Zr3Ni2In3", "space_group": "P-62m", "property": "Bader charges", "method": {"name": "r²SCAN, with Bader's analysis of the density", "program": "our DFT code", "known_error": "In our tests on over 100 crystals, our DFT code's and VASP's mean charges of an element differed by 0.01 e in the median, and by about 0.3 e at most, in perchlorates, where our DFT code's match a calculation with all the electrons."}, "notes": ["A Bader charge is not an oxidation state: in a salt it's usually smaller, and in an alloy it also counts how the atoms share the space.", "Our own script averages the atoms' charges, and gives any maximum of the density on a bond between two like atoms of a non-metal or metalloid to those atoms.", "Electrons between the atoms, as in an electride, count as an atom's unless the density has a maximum there."], "structure": {"cell": {"a": 7.218, "c": 3.384}, "sites": [["Zr", "3f", 0.4209, 0, 0], ["Ni", "2d", "1/3", "2/3", 0.5], ["In", "3g", 0.7626, 0, 0.5]], "relaxed_in": "r²SCAN", "starting_structure": "a calculated one from the Alexandria database"}, "values": {"mean_charges_e": {"Zr": 1.42, "Ni": -1.29, "In": -0.56}, "mean_basin_volumes_Å3": {"Zr": 15.3, "Ni": 18.1, "In": 23.5}}, "ground_state": {"method": "r²SCAN", "program": "our DFT code", "energy_above_hull_meV_per_atom": 34, "magnetic_order": "none"}, "run_times": {"this_property": ["Our DFT code, r²SCAN single point with Bader charges (8 atoms, 735 k-points): 32 s on 4 vCPUs (AMD EPYC)."]}}